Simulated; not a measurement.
{"formula": "K4Cu3(HAsO4)2(AsO4)2", "space_group": "P2_1/c", "property": "magnetic ground state among collinear orders", "method": {"name": "r²SCAN", "program": "dft", "known_error": "On insulators without a U in our tests, it told rightly whether a magnet has a net moment or is an antiferromagnet in 124 of 135, missed measured ordered moments by 0.4 μB on average, and gave an order to 9 of 22 that really have none. Its competing phases and elements may have used any of our builds. Put on one zero, their energies agreed within 0.13 meV per atom in nine of ten, but about one magnetic run in fifty ended in another state."}, "notes": ["The moments are spins alone, and a site's is that within a sphere whose radius is about 0.4 of its atom's shortest bond.", "A label such as Cu1 counts that element's sites, in the structure's order."], "caution": "Some of these results are doubtful; see the notes after them.", "values": {"magnetic_order": "antiferromagnetic", "kind_of_order_is_decided_in_this_method": true, "net_moment_μB_per_formula_unit": 0.0, "site_moments_μB": {"Cu1": [0.65, -0.65], "Cu2": [0.69, -0.69], "O3": [0.05, -0.05], "O4": [0.06, -0.06], "O5": [0.06, -0.06], "O7": [0.06, -0.06]}, "list_of_orders": [{"order": "spins opposed in all of the Cu1–Cu2 pairs at 3.62 Å, none at 3.99 Å and all of the Cu2–Cu2 pairs at 7.15 Å", "energy_meV_per_magnetic_atom": -19.0}, {"order": "the ground state's order (spins opposed in all of the Cu1–Cu2 pairs at 3.62 Å, none at 3.99 Å and none of the Cu2–Cu2 pairs at 7.15 Å)", "energy_meV_per_magnetic_atom": -19.0}, {"order": "spins opposed in all of the Cu1–Cu2 pairs at 3.62 Å, half at 3.99 Å and all of the Cu2–Cu2 pairs at 7.15 Å", "energy_meV_per_magnetic_atom": -18.4}, {"order": "parallel spins", "energy_meV_per_magnetic_atom": 0}]}, "structure": {"cell": {"a": 9.426, "b": 10.077, "c": 9.638, "beta": 118.25}, "sites": [["K", "4e", 0.2614, 0.0054, 0.8208], ["K", "4e", 0.4034, 0.1236, 0.3382], ["Cu", "2a", 0, 0, 0], ["Cu", "4e", 0.1182, 0.6574, 0.8783], ["H", "4e", 0.3785, 0.1995, 0.6206], ["As", "4e", 0.1007, 0.2081, 0.4549], ["As", "4e", 0.3158, 0.6673, 0.6884], ["O", "4e", 0.0056, 0.1486, 0.8578], ["O", "4e", 0.0558, 0.0757, 0.3411], ["O", "4e", 0.0844, 0.1971, 0.6216], ["O", "4e", 0.2162, 0.5389, 0.5667], ["O", "4e", 0.2483, 0.681, 0.1081], ["O", "4e", 0.3016, 0.251, 0.5194], ["O", "4e", 0.317, 0.6539, 0.8651], ["O", "4e", 0.492, 0.1408, 0.7726]], "relaxed_in": "r²SCAN", "starting_structure": "a calculated one from the Materials Project"}, "ground_state": {"method": "r²SCAN", "program": "dft", "energy_above_hull_meV_per_atom": 0}, "notes_on_the_results": {"notes": ["By their coarse meshes of k-points, the list's energies can be several meV off.", "Spins are opposed in all of the Cu1–Cu2 pairs at 3.63 Å and in none at 3.97 Å. The spins form alternating (101) layers, 2.4 Å apart.", "This is the lowest state found from 21 collinear starts. The list's distances and energies, per Cu, are from rougher runs with fewer k-points, on the structure relaxed from parallel spins. With the two compared states relaxed and with the full k-points, this state lies 20 meV per Cu below parallel spins. The list leaves out further states, from −17.8 up.", "Without a U, the gap in r²SCAN of a compound with moments on an open d shell can be several times too narrow."]}}